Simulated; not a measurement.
{"formula": "Ca3Ga8", "space_group": "Immm", "property": "Bader charges", "method": {"name": "r²SCAN, with Bader's analysis of the density", "program": "our DFT code", "known_error": "In our tests on over 100 crystals, our DFT code's and VASP's mean charges of an element differed by 0.01 e in the median, and by about 0.3 e at most, in perchlorates, where our DFT code's match a calculation with all the electrons."}, "notes": ["Sites are numbered by element in the order of the structure's list, and are given only where an element's atoms differ by 0.05 e or more.", "A Bader charge is not an oxidation state: in a salt it's usually smaller, and in an alloy it also counts how the atoms share the space.", "Our own script averages the atoms' charges, and gives any maximum of the density on a bond between two like atoms of a non-metal or metalloid to those atoms.", "Electrons between the atoms, as in an electride, count as an atom's unless the density has a maximum there."], "values": {"mean_charges_e": {"Ca": 1.4, "Ga": -0.53}, "charges_of_unlike_sites_e": {"Ga1": -0.23, "Ga2": -0.67, "Ga3": -0.5, "Ga4": -0.71}, "mean_basin_volumes_Å3": {"Ca": 14.9, "Ga": 23.7}}, "structure": {"cell": {"a": 4.256, "b": 4.312, "c": 25.494}, "sites": [["Ca", "2a", 0, 0, 0], ["Ca", "4j", 0.5, 0, 0.1449], ["Ga", "4i", 0, 0, 0.2498], ["Ga", "4i", 0, 0, 0.4519], ["Ga", "4j", 0.5, 0, 0.309], ["Ga", "4j", 0.5, 0, 0.4054]], "relaxed_in": "r²SCAN", "starting_structure": "a calculated one from the Materials Project"}, "ground_state": {"method": "r²SCAN", "program": "our DFT code", "energy_above_hull_meV_per_atom": 4, "magnetic_order": "none"}, "run_times": {"this_property": ["Our DFT code, r²SCAN single point with Bader charges (11 atoms, 400 k-points): 29 s on 4 vCPUs (AMD EPYC)."]}}